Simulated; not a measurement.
{"formula": "Tl2CaMnBr6", "space_group": "R-3", "property": "Bader charges", "method": {"name": "r²SCAN+U+rVV10 (U = 1.7 eV on Mn), with Bader's analysis of the density", "program": "our DFT code", "known_error": "In our tests on over 100 crystals, our DFT code's and VASP's mean charges of an element differed by 0.01 e in the median, and by about 0.3 e at most, in perchlorates, where our DFT code's match a calculation with all the electrons."}, "notes": ["A Bader charge is not an oxidation state: in a salt it's usually smaller, and in an alloy it also counts how the atoms share the space.", "Our own script averages the atoms' charges, and gives any maximum of the density on a bond between two like atoms of a non-metal or metalloid to those atoms.", "The values leave out spin–orbit coupling.", "The remaining notes are on the crystal's structure and ground state.", "In our tests on five chlorides and bromides, the gap in r²SCAN with a U was up to 1.5 eV too narrow.", "With spin–orbit coupling a gap in r²SCAN+U+rVV10 is usually too narrow, so it needn't be nearer the real one than the gap without.", "r²SCAN+U+rVV10 can choose the wrong magnetic order, or give one to a crystal that really has none."], "structure": {"cell": {"a": 7.734, "c": 18.15}, "sites": [["Tl", "6c", 0, 0, 0.2646], ["Ca", "3a", 0, 0, 0], ["Mn", "3b", 0, 0, 0.5], ["Br", "18f", 0.0157, 0.4316, 0.2496]], "relaxed_in": "r²SCAN+U+rVV10 (U = 1.7 eV on Mn)", "starting_structure": "a calculated one from the Alexandria database"}, "values": {"mean_charges_e": {"Tl": 0.73, "Ca": 1.55, "Mn": 1.38, "Br": -0.73}, "mean_basin_volumes_Å3": {"Tl": 33.4, "Ca": 13.5, "Mn": 12.0, "Br": 36.8}}, "ground_state": {"method": "r²SCAN+U+rVV10", "program": "our DFT code", "energy_above_hull_meV_per_atom": 41, "magnetic_order": "antiferromagnetic"}, "notes_on_the_results": {"notes": ["The remaining notes are on the crystal's structure and ground state.", "The spins lie 7.5 Å or more apart and hardly couple, so they would be paramagnetic at all but the lowest temperatures."]}, "run_times": {"this_property": ["Our DFT code, r²SCAN+U+rVV10 single point with Bader charges (20 atoms, 64 k-points, spin-polarised): 32 s on 16 vCPUs (Intel Xeon)."]}}